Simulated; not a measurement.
{"material": "amorphous Ga₀.₉Hf₀.₁O₁.₅₅ on Ge₇Sn", "family": "amorphous insulators on silicon, germanium and other cubic channels", "design": {"channel": "Ge7Sn", "host": "Ga", "guest": "Hf", "share": 0.1, "nitrogen": 0}, "what": "one periodic stack of amorphous Ga₀.₉Hf₀.₁O₁.₅₅ and Ge₇Sn(001), with two interfaces", "formula": "Ga54Hf6Sn12Ge76O109", "method": "A stack is periodic, with two abrupt interfaces on Ge₇Sn(001), and has no native oxide, interlayer, hydrogen or fixed charge. The insulator has just enough extra anions to take the electrons of the faces' cut bonds. The channel is an unstrained, ordered cell of eight atoms, and not a random alloy. The insulator was melted and quenched between the faces by the learned potential PET-MAD, with every mass set to 25 u, under restraints that keep the channel whole, its back bonds free of anions, the anions apart and the film unpolarised. Then r²SCAN relaxed it for up to about eight steps at one k-point, with the channel's inner planes held, and lined up the two sides by the potentials at their atoms. The insulator's edges are medians over 6 cells of the glass alone, which PET-MAD quenched and r²SCAN relaxed. They are from PBE0 with 1/ε∞ of exact exchange, in one snapshot of PET-MAD's zero-point and 300 K vibrations. The channel's edges are HSE06's at r²SCAN's lattice, with the valence edge raised as spin–orbit coupling raises r²SCAN's. The code is our DFT code, but for the channel's lattice and spin–orbit shift and the glass's ε∞, which are VASP's.", "check_against_measurements": {"summary": "This method failed its check, against internal photoemission from one group on 12 channels and photoemission from seven groups on silicon. Between channels, a change in the insulator's conduction edge over the channel's valence edge was 0.68 eV off (root mean square), where 0.5 was allowed and predicting no change gives 0.70. A change of insulator was 0.69 eV off for electrons, against 0.64, and 0.87 for holes, against 0.92. Without silica, both were about twice as far off as predicting no change. Against internal photoemission, the conduction edges of insulators other than silica lay 0.5 eV too low on silicon, on average, and 0.5 eV too high on germanium. Barriers for holes were 0.7 eV too high on average, and Al₂O₃'s and HfO₂'s on silicon 0.9 to 2.3 eV too high. Nine of the alloy channels weren't compared, SiGe among them. The channel's gap, which the barrier for electrons subtracts, is unchecked, as are the density, the permittivity and the bonds.", "properties": {}}, "caveats": ["The potential feels no long-range field, and it sets where the ions near the interface end up, and so the interface's dipole. Melting eight pairs again in r²SCAN moved their mean barriers by up to 0.7 eV, and the standard errors leave that out.", "A stack has a gap if r²SCAN gives it over 0.3 eV at its one k-point. The others are averaged in, and the mean is unsound if they are the majority.", "By our own rule, a cell is partly crystallised if its cations' strongest Bragg peak is over half a perfect crystal's. Glassy ones have 0.15 to 0.4 of it, and some lie between.", "The hybrid's gaps of these glasses can miss those of real films by about 2 eV either way. Silica's is 9.9 eV against a measured 8.9 (Afanas'ev and Stesmans, 2000)."], "caution": "Some of these results are doubtful; see the notes after them.", "this_stack": {"electron_barrier_ev": 0.65, "hole_barrier_ev": 4.202, "r2scan_gap_at_one_k_point_ev": 0.351}, "mean_of_all_stacks": {"electron_barrier_ev": 0.697, "hole_barrier_ev": 4.155, "percent_with_a_gap": 60.0}, "partly_crystallised": false, "strongest_bragg_peak_of_the_cations": 0.243, "mean_atom_of_the_channel_faces": {"bonds_to_insulator_anions": 2.125, "bonds_to_insulator_cations": 0.125, "bonds_along_the_face": 0.0, "share_with_under_four_bonds": 0.0}, "largest_force_left_ev_angstrom": 0.161, "quench_ps": 14.7, "structure_from_learned_potential": {"lattice_angstrom": [[11.592, 0.0, 0.0], [0.0, 11.592, 0.0], [0.0, 0.0, 33.37]], "sites_fractional": [["Ge", 0.0141, 0.9712, 0.4415], ["Ge", 0.2477, 0.2701, 0.4358], ["Ge", 0.0317, 0.5136, 0.4352], ["Ge", 0.2372, 0.7178, 0.4346], ["Ge", 0.5402, 0.0053, 0.4398], ["Ge", 0.7359, 0.2328, 0.4308], ["Ge", 0.5667, 0.4953, 0.4451], ["Ge", 0.7832, 0.7879, 0.4381], ["Ge", 0.1327, 0.3821, 0.3878], ["Sn", 0.3786, 0.1178, 0.3988], ["Ge", 0.1343, 0.8635, 0.392], ["Sn", 0.4016, 0.6048, 0.397], ["Ge", 0.6281, 0.368, 0.3877], ["Sn", 0.8994, 0.1199, 0.3959], ["Ge", 0.6412, 0.8787, 0.3913], ["Sn", 0.8652, 0.6172, 0.397], ["Ge", 0.0072, 0.257, 0.3476], ["Ge", 0.2488, 0.9959, 0.3496], ["Ge", 0.9992, 0.7476, 0.3495], ["Ge", 0.2577, 0.5034, 0.3469], ["Ge", 0.4974, 0.2476, 0.3483], ["Ge", 0.7575, 0.0051, 0.3479], ["Ge", 0.5083, 0.7541, 0.3504], ["Ge", 0.7465, 0.4942, 0.3468], ["Ge", 0.125, 0.125, 0.3054], ["Ge", 0.375, 0.375, 0.3054], ["Ge", 0.125, 0.625, 0.3054], ["Ge", 0.375, 0.875, 0.3054], ["Ge", 0.625, 0.125, 0.3054], ["Ge", 0.875, 0.375, 0.3054], ["Ge", 0.625, 0.625, 0.3054], ["Ge", 0.875, 0.875, 0.3054], ["Ge", 0.0041, 0.9959, 0.2634], ["Ge", 0.2459, 0.2541, 0.2634], ["Ge", 0.0041, 0.4959, 0.2634], ["Ge", 0.2459, 0.7541, 0.2634], ["Ge", 0.5041, 0.9959, 0.2634], ["Ge", 0.7459, 0.2541, 0.2634], ["Ge", 0.5041, 0.4959, 0.2634], ["Ge", 0.7459, 0.7541, 0.2634], ["Ge", 0.125, 0.375, 0.2185], ["Sn", 0.375, 0.125, 0.2185], ["Ge", 0.125, 0.875, 0.2185], ["Sn", 0.375, 0.625, 0.2185], ["Ge", 0.625, 0.375, 0.2185], ["Sn", 0.875, 0.125, 0.2185], ["Ge", 0.625, 0.875, 0.2185], ["Sn", 0.875, 0.625, 0.2185], ["Ge", 0.0041, 0.2541, 0.1737], ["Ge", 0.2459, 0.9959, 0.1737], ["Ge", 0.0041, 0.7541, 0.1737], ["Ge", 0.2459, 0.4959, 0.1737], ["Ge", 0.5041, 0.2541, 0.1737], ["Ge", 0.7459, 0.9959, 0.1737], ["Ge", 0.5041, 0.7541, 0.1737], ["Ge", 0.7459, 0.4959, 0.1737], ["Ge", 0.125, 0.125, 0.1317], ["Ge", 0.375, 0.375, 0.1317], ["Ge", 0.125, 0.625, 0.1317], ["Ge", 0.375, 0.875, 0.1317], ["Ge", 0.625, 0.125, 0.1317], ["Ge", 0.875, 0.375, 0.1317], ["Ge", 0.625, 0.625, 0.1317], ["Ge", 0.875, 0.875, 0.1317], ["Ge", 0.0112, 0.986, 0.0882], ["Ge", 0.2472, 0.2519, 0.0878], ["Ge", 0.0047, 0.4936, 0.0884], ["Ge", 0.2566, 0.7438, 0.0875], ["Ge", 0.4977, 0.0026, 0.0869], ["Ge", 0.7449, 0.2563, 0.0907], ["Ge", 0.5028, 0.501, 0.0857], ["Ge", 0.7443, 0.7586, 0.0871], ["Ge", 0.1233, 0.3677, 0.043], ["Sn", 0.3696, 0.1285, 0.0372], ["Ge", 0.1527, 0.8804, 0.0427], ["Sn", 0.392, 0.6339, 0.0321], ["Ge", 0.6404, 0.3834, 0.044], ["Sn", 0.8654, 0.1154, 0.0487], ["Ge", 0.6308, 0.8954, 0.0414], ["Sn", 0.8858, 0.6344, 0.0436], ["Ge", 0.0046, 0.2248, 0.0028], ["Ge", 0.3015, 0.9626, 0.9795], ["Ge", 0.0408, 0.7425, 0.0006], ["Ge", 0.2255, 0.4962, 0.9926], ["Ge", 0.5214, 0.2686, 0.9979], ["Ge", 0.714, 0.0563, 0.9928], ["Ge", 0.527, 0.8106, 0.9813], ["Ge", 0.7579, 0.5183, 0.9923], ["O", 0.2249, 0.6576, 0.9034], ["O", 0.9374, 0.0458, 0.5877], ["O", 0.9257, 0.3027, 0.9659], ["O", 0.8334, 0.7733, 0.699], ["O", 0.4259, 0.5028, 0.8797], ["Ga", 0.8464, 0.6781, 0.6539], ["Ga", 0.5799, 0.516, 0.7394], ["O", 0.7623, 0.0173, 0.9448], ["O", 0.9137, 0.4569, 0.5653], ["Ga", 0.5122, 0.6336, 0.8554], ["Ga", 0.4942, 0.3752, 0.6], ["Ga", 0.9624, 0.0869, 0.531], ["O", 0.3193, 0.973, 0.8604], ["O", 0.5879, 0.9048, 0.7118], ["O", 0.1658, 0.0964, 0.8153], ["O", 0.6147, 0.6779, 0.7469], ["O", 0.1226, 0.1087, 0.556], ["Ga", 0.6525, 0.22, 0.7506], ["Ga", 0.8207, 0.9538, 0.6063], ["O", 0.9892, 0.4281, 0.4789], ["Ga", 0.1276, 0.4385, 0.8138], ["Ga", 0.6942, 0.4065, 0.6624], ["O", 0.9662, 0.2506, 0.5252], ["Ga", 0.0606, 0.1805, 0.7893], ["O", 0.5273, 0.7782, 0.5509], ["O", 0.0462, 0.9922, 0.8862], ["O", 0.4447, 0.3067, 0.6465], ["O", 0.5925, 0.7818, 0.8278], ["Ga", 0.1001, 0.329, 0.5044], ["Hf", 0.7395, 0.2853, 0.8527], ["O", 0.8189, 0.7919, 0.6146], ["Ga", 0.4256, 0.8349, 0.596], ["O", 0.362, 0.2427, 0.894], ["Ga", 0.9988, 0.7945, 0.7153], ["O", 0.8381, 0.0487, 0.5005], ["Ga", 0.3835, 0.0802, 0.896], ["Ga", 0.6967, 0.0177, 0.5177], ["O", 0.1043, 0.8255, 0.8302], ["O", 0.787, 0.5549, 0.9378], ["O", 0.9949, 0.6299, 0.6745], ["O", 0.3963, 0.4962, 0.6149], ["Ga", 0.6819, 0.629, 0.5032], ["O", 0.1691, 0.3133, 0.7864], ["O", 0.8483, 0.696, 0.8315], ["Ga", 0.381, 0.4023, 0.5108], ["O", 0.7723, 0.8779, 0.7736], ["O", 0.1701, 0.394, 0.547], ["O", 0.4013, 0.9807, 0.5759], ["O", 0.6058, 0.3084, 0.8837], ["O", 0.6007, 0.1439, 0.534], ["O", 0.4687, 0.3261, 0.549], ["O", 0.7331, 0.0276, 0.6469], ["O", 0.0576, 0.2905, 0.6169], ["O", 0.4489, 0.9332, 0.9617], ["Ga", 0.299, 0.7838, 0.6975], ["O", 0.7744, 0.928, 0.8653], ["O", 0.3202, 0.7249, 0.5734], ["O", 0.7174, 0.4156, 0.5348], ["Ga", 0.1083, 0.0734, 0.9286], ["O", 0.6435, 0.245, 0.6893], ["O", 0.6749, 0.3927, 0.7528], ["O", 0.3453, 0.5442, 0.5317], ["Ga", 0.8617, 0.3691, 0.5145], ["Hf", 0.843, 0.4189, 0.7794], ["O", 0.6323, 0.1267, 0.4445], ["O", 0.3061, 0.7792, 0.4774], ["O", 0.998, 0.7788, 0.9511], ["Ga", 0.0252, 0.5451, 0.7266], ["O", 0.2868, 0.6151, 0.6739], ["O", 0.0604, 0.3974, 0.6981], ["O", 0.7523, 0.4553, 0.8302], ["O", 0.7779, 0.1148, 0.7319], ["O", 0.2698, 0.0652, 0.9366], ["O", 0.7119, 0.534, 0.4587], ["Ga", 0.0599, 0.4242, 0.5843], ["O", 0.5161, 0.3791, 0.4778], ["Ga", 0.6153, 0.2991, 0.5164], ["Ga", 0.3089, 0.584, 0.769], ["O", 0.9148, 0.8585, 0.448], ["O", 0.3246, 0.9524, 0.7133], ["Ga", 0.6709, 0.7803, 0.5798], ["Ga", 0.1773, 0.3327, 0.7313], ["O", 0.2429, 0.8419, 0.952], ["O", 0.8726, 0.5133, 0.7327], ["O", 0.4682, 0.0596, 0.6569], ["O", 0.3521, 0.728, 0.7461], ["O", 0.1312, 0.6186, 0.454], ["O", 0.2381, 0.4229, 0.9458], ["Ga", 0.5917, 0.9511, 0.6579], ["Ga", 0.3405, 0.7579, 0.921], ["O", 0.5533, 0.9624, 0.4923], ["O", 0.6418, 0.8122, 0.9393], ["O", 0.3043, 0.3246, 0.7002], ["O", 0.9954, 0.6155, 0.8807], ["Ga", 0.1419, 0.6454, 0.6545], ["O", 0.6485, 0.6098, 0.8827], ["O", 0.2113, 0.5855, 0.8181], ["O", 0.5692, 0.4862, 0.6839], ["Ga", 0.9037, 0.0284, 0.8618], ["O", 0.8763, 0.3861, 0.8842], ["Ga", 0.069, 0.0649, 0.6977], ["Ga", 0.2896, 0.5703, 0.584], ["Ga", 0.9395, 0.2711, 0.9137], ["O", 0.9858, 0.506, 0.807], ["O", 0.1448, 0.2046, 0.471], ["O", 0.7119, 0.6347, 0.5581], ["Ga", 0.2743, 0.5443, 0.8699], ["O", 0.4504, 0.6126, 0.8047], ["Ga", 0.7873, 0.1562, 0.6774], ["Ga", 0.4899, 0.2005, 0.6832], ["O", 0.7788, 0.5453, 0.6382], ["O", 0.4159, 0.7591, 0.8716], ["O", 0.0637, 0.0978, 0.9794], ["O", 0.7526, 0.286, 0.4801], ["O", 0.981, 0.9535, 0.7247], ["O", 0.5035, 0.1433, 0.7372], ["Ga", 0.4926, 0.747, 0.7777], ["O", 0.105, 0.1752, 0.7331], ["O", 0.2719, 0.3816, 0.4721], ["O", 0.8255, 0.3125, 0.6623], ["Ga", 0.4596, 0.9888, 0.7408], ["Hf", 0.3859, 0.4606, 0.6789], ["Ga", 0.0774, 0.6677, 0.9242], ["Ga", 0.0701, 0.1269, 0.6087], ["O", 0.0916, 0.2218, 0.9057], ["Ga", 0.3167, 0.9976, 0.6586], ["Ga", 0.9813, 0.3045, 0.6656], ["O", 0.1675, 0.0596, 0.6508], ["Ga", 0.668, 0.9474, 0.9093], ["O", 0.574, 0.8281, 0.6241], ["O", 0.1413, 0.5586, 0.6064], ["O", 0.4202, 0.4998, 0.7387], ["O", 0.4617, 0.9069, 0.7879], ["O", 0.0687, 0.9978, 0.4917], ["O", 0.9571, 0.1386, 0.6657], ["Ga", 0.1986, 0.0849, 0.5085], ["Hf", 0.8274, 0.5504, 0.8775], ["O", 0.1775, 0.512, 0.745], ["Ga", 0.7049, 0.8021, 0.73], ["O", 0.5305, 0.0025, 0.8832], ["O", 0.1135, 0.6066, 0.9773], ["Hf", 0.0231, 0.6846, 0.8195], ["O", 0.4847, 0.3666, 0.9595], ["O", 0.1383, 0.7929, 0.6839], ["Ga", 0.475, 0.3608, 0.9056], ["Ga", 0.2194, 0.3136, 0.9073], ["O", 0.4628, 0.6932, 0.9491], ["Ga", 0.1607, 0.967, 0.8432], ["O", 0.3483, 0.1039, 0.4999], ["O", 0.6868, 0.2102, 0.8039], ["O", 0.9305, 0.2783, 0.7868], ["O", 0.7298, 0.7713, 0.4867], ["Hf", 0.4058, 0.7038, 0.5178], ["Ga", 0.4617, 0.0524, 0.533], ["Ga", 0.862, 0.0094, 0.7617], ["O", 0.5253, 0.6141, 0.4862], ["O", 0.343, 0.8454, 0.6457], ["O", 0.7186, 0.9292, 0.5639], ["O", 0.6312, 0.6067, 0.9888], ["Ga", 0.7469, 0.8161, 0.8258], ["O", 0.9357, 0.0464, 0.8074], ["O", 0.0223, 0.6966, 0.7574], ["Ga", 0.4613, 0.8967, 0.8458], ["O", 0.6092, 0.1583, 0.9752], ["Ga", 0.7602, 0.4943, 0.5836], ["Ga", 0.632, 0.6485, 0.9359], ["O", 0.1843, 0.4138, 0.8659], ["O", 0.8516, 0.1678, 0.8813], ["O", 0.6491, 0.3914, 0.6085]]}, "structure_after_r2scan": {"lattice_angstrom": [[11.592, 0.0, 0.0], [0.0, 11.592, 0.0], [0.0, 0.0, 33.37]], "sites_fractional": [["Ge", 0.9967, 0.9604, 0.4434], ["Ge", 0.2398, 0.2799, 0.4401], ["Ge", 0.0243, 0.5196, 0.436], ["Ge", 0.2296, 0.7213, 0.4352], ["Ge", 0.5321, 0.0112, 0.4407], ["Ge", 0.7376, 0.2267, 0.4336], ["Ge", 0.5539, 0.4727, 0.432], ["Ge", 0.7652, 0.7802, 0.441], ["Ge", 0.1276, 0.385, 0.3898], ["Sn", 0.37, 0.1253, 0.4015], ["Ge", 0.1257, 0.8623, 0.3932], ["Sn", 0.3938, 0.6099, 0.3975], ["Ge", 0.6378, 0.3496, 0.3835], ["Sn", 0.8997, 0.1177, 0.3974], ["Ge", 0.6336, 0.8803, 0.3934], ["Sn", 0.8603, 0.6221, 0.3974], ["Ge", 0.0067, 0.2563, 0.3479], ["Ge", 0.2445, 0.9957, 0.3507], ["Ge", 0.9962, 0.7466, 0.3489], ["Ge", 0.2551, 0.5016, 0.3471], ["Ge", 0.4934, 0.2423, 0.3469], ["Ge", 0.7538, 0.0036, 0.349], ["Ge", 0.5069, 0.7543, 0.35], ["Ge", 0.748, 0.494, 0.3462], ["Ge", 0.125, 0.125, 0.3054], ["Ge", 0.375, 0.375, 0.3054], ["Ge", 0.125, 0.625, 0.3054], ["Ge", 0.375, 0.875, 0.3054], ["Ge", 0.625, 0.125, 0.3054], ["Ge", 0.875, 0.375, 0.3054], ["Ge", 0.625, 0.625, 0.3054], ["Ge", 0.875, 0.875, 0.3054], ["Ge", 0.0041, 0.9959, 0.2634], ["Ge", 0.2459, 0.2541, 0.2634], ["Ge", 0.0041, 0.4959, 0.2634], ["Ge", 0.2459, 0.7541, 0.2634], ["Ge", 0.5041, 0.9959, 0.2634], ["Ge", 0.7459, 0.2541, 0.2634], ["Ge", 0.5041, 0.4959, 0.2634], ["Ge", 0.7459, 0.7541, 0.2634], ["Ge", 0.125, 0.375, 0.2185], ["Sn", 0.375, 0.125, 0.2185], ["Ge", 0.125, 0.875, 0.2185], ["Sn", 0.375, 0.625, 0.2185], ["Ge", 0.625, 0.375, 0.2185], ["Sn", 0.875, 0.125, 0.2185], ["Ge", 0.625, 0.875, 0.2185], ["Sn", 0.875, 0.625, 0.2185], ["Ge", 0.0041, 0.2541, 0.1737], ["Ge", 0.2459, 0.9959, 0.1737], ["Ge", 0.0041, 0.7541, 0.1737], ["Ge", 0.2459, 0.4959, 0.1737], ["Ge", 0.5041, 0.2541, 0.1737], ["Ge", 0.7459, 0.9959, 0.1737], ["Ge", 0.5041, 0.7541, 0.1737], ["Ge", 0.7459, 0.4959, 0.1737], ["Ge", 0.125, 0.125, 0.1317], ["Ge", 0.375, 0.375, 0.1317], ["Ge", 0.125, 0.625, 0.1317], ["Ge", 0.375, 0.875, 0.1317], ["Ge", 0.625, 0.125, 0.1317], ["Ge", 0.875, 0.375, 0.1317], ["Ge", 0.625, 0.625, 0.1317], ["Ge", 0.875, 0.875, 0.1317], ["Ge", 0.0069, 0.9897, 0.0884], ["Ge", 0.2447, 0.2536, 0.0884], ["Ge", 0.0011, 0.4956, 0.0892], ["Ge", 0.2514, 0.7471, 0.0883], ["Ge", 0.4945, 0.0052, 0.0872], ["Ge", 0.7426, 0.2585, 0.0912], ["Ge", 0.5013, 0.5033, 0.0863], ["Ge", 0.7412, 0.7621, 0.0881], ["Ge", 0.1192, 0.3709, 0.0444], ["Sn", 0.3635, 0.1307, 0.0371], ["Ge", 0.1447, 0.88, 0.0433], ["Sn", 0.3798, 0.6329, 0.0349], ["Ge", 0.6365, 0.3856, 0.0445], ["Sn", 0.8616, 0.1181, 0.0486], ["Ge", 0.6222, 0.891, 0.0426], ["Sn", 0.8783, 0.6343, 0.0448], ["Ge", 0.9973, 0.233, 0.0051], ["Ge", 0.2813, 0.9624, 0.9853], ["Ge", 0.0312, 0.7427, 0.0034], ["Ge", 0.2167, 0.5009, 0.9952], ["Ge", 0.5152, 0.2686, 0.0018], ["Ge", 0.7059, 0.0485, 0.9972], ["Ge", 0.5013, 0.7944, 0.9908], ["Ge", 0.742, 0.5277, 0.9948], ["O", 0.2079, 0.6616, 0.9049], ["O", 0.916, 0.0623, 0.5903], ["O", 0.917, 0.3122, 0.9688], ["O", 0.8068, 0.7866, 0.7011], ["O", 0.4079, 0.5076, 0.8813], ["Ga", 0.8226, 0.6984, 0.6543], ["Ga", 0.5558, 0.5275, 0.7406], ["O", 0.7508, 0.0162, 0.948], ["O", 0.8863, 0.4651, 0.5681], ["Ga", 0.493, 0.6417, 0.8574], ["Ga", 0.4713, 0.392, 0.5992], ["Ga", 0.9467, 0.1034, 0.5322], ["O", 0.2984, 0.9843, 0.8614], ["O", 0.5616, 0.9185, 0.713], ["O", 0.14, 0.1095, 0.8191], ["O", 0.5873, 0.6906, 0.7482], ["O", 0.1057, 0.1167, 0.5574], ["Ga", 0.6233, 0.2294, 0.7534], ["Ga", 0.795, 0.9716, 0.6064], ["O", 0.9808, 0.4427, 0.4821], ["Ga", 0.1012, 0.4456, 0.8179], ["Ga", 0.676, 0.4325, 0.6613], ["O", 0.9545, 0.2672, 0.5284], ["Ga", 0.0419, 0.1927, 0.7902], ["O", 0.498, 0.796, 0.5523], ["O", 0.0278, 0.9996, 0.8888], ["O", 0.4295, 0.3227, 0.6474], ["O", 0.5702, 0.7896, 0.8301], ["Ga", 0.0959, 0.3477, 0.5078], ["Hf", 0.7204, 0.2915, 0.8563], ["O", 0.7974, 0.8109, 0.6158], ["Ga", 0.3999, 0.8457, 0.5979], ["O", 0.3442, 0.2489, 0.8977], ["Ga", 0.9739, 0.805, 0.7173], ["O", 0.8221, 0.0649, 0.5038], ["Ga", 0.3635, 0.086, 0.8989], ["Ga", 0.6764, 0.0399, 0.5166], ["O", 0.0831, 0.8343, 0.8318], ["O", 0.7701, 0.5602, 0.9403], ["O", 0.9695, 0.6469, 0.6778], ["O", 0.3644, 0.505, 0.6146], ["Ga", 0.6474, 0.6124, 0.5038], ["O", 0.1461, 0.3279, 0.7873], ["O", 0.8279, 0.7068, 0.8347], ["Ga", 0.3867, 0.4506, 0.5057], ["O", 0.7451, 0.887, 0.7759], ["O", 0.1478, 0.4055, 0.555], ["O", 0.3828, 0.9948, 0.579], ["O", 0.5878, 0.3159, 0.8872], ["O", 0.577, 0.1619, 0.5342], ["O", 0.4603, 0.3632, 0.5461], ["O", 0.7053, 0.0419, 0.6482], ["O", 0.0303, 0.2975, 0.6208], ["O", 0.4294, 0.9248, 0.9741], ["Ga", 0.2755, 0.7954, 0.6994], ["O", 0.7519, 0.9339, 0.8687], ["O", 0.2942, 0.7316, 0.5778], ["O", 0.6981, 0.4445, 0.5304], ["Ga", 0.095, 0.0784, 0.9311], ["O", 0.6161, 0.2514, 0.694], ["O", 0.6465, 0.4044, 0.7565], ["O", 0.292, 0.5622, 0.5303], ["Ga", 0.8491, 0.3826, 0.5144], ["Hf", 0.8168, 0.4244, 0.7815], ["O", 0.6393, 0.1187, 0.451], ["O", 0.2897, 0.7914, 0.4782], ["O", 0.9823, 0.7789, 0.9547], ["Ga", 0.9957, 0.5572, 0.7287], ["O", 0.2646, 0.6294, 0.6758], ["O", 0.0256, 0.4053, 0.702], ["O", 0.7336, 0.4608, 0.8333], ["O", 0.75, 0.1227, 0.7355], ["O", 0.2558, 0.0655, 0.9403], ["O", 0.6741, 0.5416, 0.4539], ["Ga", 0.0291, 0.4317, 0.5881], ["O", 0.5, 0.3745, 0.4713], ["Ga", 0.5966, 0.3148, 0.5136], ["Ga", 0.2831, 0.5937, 0.7696], ["O", 0.8901, 0.8594, 0.4564], ["O", 0.2987, 0.9635, 0.7158], ["Ga", 0.6439, 0.7979, 0.5778], ["Ga", 0.1524, 0.3491, 0.732], ["O", 0.2252, 0.8441, 0.9546], ["O", 0.8438, 0.5268, 0.7367], ["O", 0.4402, 0.0726, 0.6597], ["O", 0.3254, 0.7397, 0.7485], ["O", 0.1213, 0.6259, 0.4552], ["O", 0.2317, 0.4276, 0.9486], ["Ga", 0.5649, 0.9641, 0.6584], ["Ga", 0.3238, 0.7602, 0.9244], ["O", 0.5374, 0.9708, 0.4942], ["O", 0.6213, 0.8163, 0.9447], ["O", 0.2773, 0.3419, 0.6995], ["O", 0.9776, 0.622, 0.8829], ["Ga", 0.118, 0.6588, 0.6569], ["O", 0.63, 0.6178, 0.8844], ["O", 0.1886, 0.5903, 0.8194], ["O", 0.5492, 0.5014, 0.685], ["Ga", 0.8826, 0.0332, 0.8651], ["O", 0.8576, 0.392, 0.8875], ["Ga", 0.0405, 0.0766, 0.7], ["Ga", 0.2511, 0.5721, 0.583], ["Ga", 0.9226, 0.2767, 0.9166], ["O", 0.9608, 0.5139, 0.8099], ["O", 0.1319, 0.2186, 0.4748], ["O", 0.6825, 0.6502, 0.5599], ["Ga", 0.2572, 0.5507, 0.8706], ["O", 0.425, 0.623, 0.807], ["Ga", 0.7557, 0.167, 0.6809], ["Ga", 0.464, 0.2135, 0.6851], ["O", 0.7603, 0.5627, 0.6388], ["O", 0.3958, 0.7668, 0.8743], ["O", 0.0523, 0.1034, 0.9819], ["O", 0.7414, 0.2974, 0.4813], ["O", 0.9575, 0.9634, 0.728], ["O", 0.4721, 0.1556, 0.7405], ["Ga", 0.4667, 0.7569, 0.7798], ["O", 0.0875, 0.185, 0.7348], ["O", 0.2595, 0.3919, 0.4771], ["O", 0.7947, 0.3265, 0.6656], ["Ga", 0.4342, 0.0, 0.7429], ["Hf", 0.3639, 0.475, 0.6784], ["Ga", 0.0622, 0.6715, 0.9265], ["Ga", 0.0516, 0.1379, 0.6089], ["O", 0.0758, 0.228, 0.909], ["Ga", 0.2896, 0.0097, 0.6609], ["Ga", 0.9502, 0.3122, 0.6684], ["O", 0.1397, 0.071, 0.6531], ["Ga", 0.6484, 0.9477, 0.9146], ["O", 0.5506, 0.84, 0.6253], ["O", 0.1096, 0.568, 0.6108], ["O", 0.3959, 0.5112, 0.7393], ["O", 0.439, 0.9167, 0.7901], ["O", 0.0501, 0.0053, 0.4927], ["O", 0.923, 0.1508, 0.672], ["Ga", 0.1788, 0.0911, 0.5086], ["Hf", 0.8091, 0.5568, 0.8802], ["O", 0.1511, 0.5266, 0.7443], ["Ga", 0.6776, 0.8153, 0.7315], ["O", 0.508, 0.0047, 0.8884], ["O", 0.1039, 0.609, 0.9797], ["Hf", 0.0011, 0.6933, 0.8218], ["O", 0.478, 0.367, 0.9632], ["O", 0.1148, 0.8049, 0.6866], ["Ga", 0.4566, 0.3679, 0.9095], ["Ga", 0.2021, 0.321, 0.91], ["O", 0.4457, 0.6895, 0.9499], ["Ga", 0.1394, 0.9759, 0.8448], ["O", 0.3284, 0.1006, 0.5004], ["O", 0.6661, 0.2248, 0.8061], ["O", 0.9093, 0.2861, 0.7895], ["O", 0.6986, 0.756, 0.4874], ["Hf", 0.3746, 0.7158, 0.5219], ["Ga", 0.4428, 0.0574, 0.5338], ["Ga", 0.836, 0.0186, 0.7647], ["O", 0.485, 0.5944, 0.5011], ["O", 0.3197, 0.859, 0.6482], ["O", 0.6931, 0.948, 0.5643], ["O", 0.6158, 0.6146, 0.9911], ["Ga", 0.7244, 0.8252, 0.8283], ["O", 0.9099, 0.0511, 0.8106], ["O", 0.995, 0.7077, 0.76], ["Ga", 0.4399, 0.9044, 0.8486], ["O", 0.6052, 0.1568, 0.9814], ["Ga", 0.7356, 0.5136, 0.5828], ["Ga", 0.6123, 0.6571, 0.9377], ["O", 0.1639, 0.4212, 0.8688], ["O", 0.8334, 0.1737, 0.8848], ["O", 0.6271, 0.4121, 0.6083]]}, "definitions": "The barrier for holes is the channel's valence edge less the insulator's, and that for electrons is the insulator's conduction edge less the channel's. By our own rule, the glass's valence edge passes over one filled level for every 20 anions, which in oxides usually puts it 0.2 to 0.7 eV under the highest, and with nitrogen can put it further. Its conduction edge passes over up to as many empty levels that are spread over fewer than ten atoms.", "notes_on_the_results": {"caveats": ["The channel has next to no gap in this calculation, and any that the real one has would lower the barrier for electrons."]}, "run_times": ["r²SCAN and HSE06 on the channel's crystal in our DFT code (8 atoms): 55 s on 16 vCPUs (Intel Xeon).", "melt, quench and vibrations of the glass with PET-MAD, 6 runs (120 atoms): 2,593 to 2,874 s each on 4 vCPUs (AMD EPYC).", "r²SCAN relaxation of the glass in our DFT code, 6 runs (120 atoms): 208 to 909 s each on 16 vCPUs (AMD EPYC, Intel Xeon).", "levels of the glass in our DFT code, once with HSE06 and twice with dielectric-dependent PBE0, 6 runs (120 atoms): 415 to 1,217 s each on 16 vCPUs (AMD EPYC, Intel Xeon).", "melt and quench of the insulator on the channel with PET-MAD, 10 runs (257 atoms): 720 to 2,070 s each on 16 vCPUs (AMD EPYC, Intel Xeon).", "r²SCAN relaxation of the stack in our DFT code, 10 runs (257 atoms): 458 to 1,048 s each on 16 vCPUs (AMD EPYC, Intel Xeon)."]}